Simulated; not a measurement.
{"formula": "Cs2BaPbSb2", "space_group": "Pmc2_1", "property": "electric field gradients and quadrupole couplings", "method": {"name": "r²SCAN+rVV10", "program": "dft", "known_error": "In our tests on 74 crystals, 83 quadrupole couplings of various elements lay typically 10% from the measured ones, and within 25% four times in five, though small ones can be far off."}, "notes": ["The gradients are for atoms at rest. Vzz is the tensor's principal value of largest size. A coupling is the size of eQVzz/h, for the isotope's tabulated quadrupole moment Q (Stone, IAEA, INDC(NDS)-0833, 2021). A site's number counts its element's sites in the structure's order.", "Spin–orbit coupling is left out, which can move the gradients at and beside Pb and Sb. In our tests it moved some heavy elements' by next to nothing, and Bi's in Bi₂Se₃ by over half.", "We haven't compared a gradient at Pb with measurement, so the known error doesn't cover it.", "The remaining notes are on the crystal's structure and ground state.", "The ground state's two gaps alone don't show whether spin–orbit coupling has inverted the bands.", "Without spin–orbit coupling, the gap in r²SCAN+rVV10 of a compound of Pb, Bi or Po can be far wider than the real one, as it is in PbTe and Bi₂Te₃.", "With spin–orbit coupling a gap in r²SCAN+rVV10 is usually too narrow, unless the bands are inverted, so it needn't be nearer the real one than the gap without."], "caution": "Some of these results are doubtful; see the notes after them.", "structure": {"cell": {"a": 4.885, "b": 10.497, "c": 9.902}, "sites": [["Cs", "2a", 0, 0.1895, 0], ["Cs", "2b", 0.5, 0.0853, 0.3119], ["Ba", "2a", 0, 0.4455, 0.4246], ["Pb", "2b", 0.5, 0.2965, 0.7296], ["Sb", "2a", 0, 0.1625, 0.5957], ["Sb", "2b", 0.5, 0.4318, 0.1488]], "relaxed_in": "r²SCAN+rVV10", "starting_structure": "a calculated one from the Alexandria database"}, "values": {"sites": {"Cs1": {"Vzz_1e21_V_per_m2": -5.67, "asymmetry": 0.26, "isotope": "133Cs", "quadrupole_coupling_size_MHz": 0.47, "highest_NQR_line_MHz": 0.1}, "Cs2": {"Vzz_1e21_V_per_m2": 8.5, "asymmetry": 0.87, "isotope": "133Cs", "quadrupole_coupling_size_MHz": 0.705, "highest_NQR_line_MHz": 0.139}, "Ba": {"Vzz_1e21_V_per_m2": 11.3, "asymmetry": 0.15, "isotope": "137Ba", "quadrupole_coupling_size_MHz": 64.4, "highest_NQR_line_MHz": 32.3}, "Pb": {"Vzz_1e21_V_per_m2": -23.6, "asymmetry": 0.0}, "Sb1": {"Vzz_1e21_V_per_m2": -24.7, "asymmetry": 0.69, "Vzz_axis": "at 89° to its shortest bond (to Pb)", "isotope": "121Sb", "quadrupole_coupling_size_MHz": 324, "highest_NQR_line_MHz": 90.4}, "Sb2": {"Vzz_1e21_V_per_m2": 29.2, "asymmetry": 0.21, "Vzz_axis": "towards a neighbouring Pb", "isotope": "121Sb", "quadrupole_coupling_size_MHz": 384, "highest_NQR_line_MHz": 114}}}, "ground_state": {"method": "r²SCAN+rVV10", "program": "dft", "energy_above_hull_meV_per_atom": 0, "magnetic_order": "none"}, "notes_on_the_results": {"notes": ["By Löwdin's projections, Sb1's p orbital along the axis of Vzz holds 1.41 electrons, and the two across it 1.13 each on average; Sb2's p orbital along the axis of Vzz holds 1.04 electrons, and the two across it 1.39 each on average. These counts move charge from anions to cations, so they compare only between sites with like neighbours, and to about 0.03 electron. In our tests such counts followed large changes of a gradient, but not always those of about 10%.", "Where the asymmetry is near 1, Vzz's sign and axis say little."]}, "run_times": {"this_property": ["r²SCAN+rVV10 single point with electric field gradients (12 atoms, 72 k-points): 74 s on 4 vCPUs (Intel Xeon).", "r²SCAN+rVV10 single point (12 atoms, 72 k-points): 1.7 min on 4 vCPUs (Intel Xeon).", "Together these used 12 vCPU-minutes."]}}